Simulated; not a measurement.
{"material": "amorphous SiO₂/largely crystalline HfO₂ with an oxide layer of 50% Nb and 50% Sc, at 10.9×10¹⁴ cations/cm²", "family": "thinner and thicker dipole layers between amorphous silica and largely crystalline hafnia", "design": {"dopant": "Nb", "codopant": "Sc", "share": 50, "cations": 12}, "added_cations_1e14_per_cm2": {"Nb": 5.44, "Sc": 5.44}, "method": "Learned potentials made this structure. NEP89 quenched the two films, and PET-MAD relaxed them, and then, with every mass set to 25 u, melted the middle of the stack at 5000 K, held it at 3200 K for 4.5 ps, cooled it to 1400 K in 9 ps and then to 100 K, and relaxed it. r²SCAN at 500 eV (PAW, Γ point, dipole correction) then relaxed it for up to 12 steps, towards 0.12 eV/Å. Atoms tagged 0 stayed where the potentials put them, and those tagged 2 moved as one body. The undoped stacks' and crystalline oxides' values were calculated beforehand in the DFT code, with the same PAW files. A threshold shift is the vacuum step of a blank, which is the same stack with a layer of HfO₂, less this stack's. The blank's layer has as many cations as this one. What HSE06 adds to the blank is taken from a blank with eight. No cell was tested for whether bonds still join the silica to the hafnia.", "check_against_measurements": "At this dose the method failed its check. With La, Al and Y, mean shifts from the blank were 0.37 V off, where predicting no shift gives 0.29, though the three came out in the measured order. From the stack with no layer, which wasn't the check's zero, they were 0.20 V off. The measured values were interpolated or scaled from other doses, and the other elements and quantities are unchecked at this one. No measured shift was compared for Nb. Measured with Sc alone, in other stacks: −0.05 V for a whole film of its oxide, with fixed charge taken out (Adachi et al., ECS Transactions 11(4), 157, 2007).", "limits": "There is no silicon channel, gate metal or fixed charge, and the layer was put at the interface by hand. The potentials have no explicit long-range electrostatics. PET-MAD's energies favour large dipoles more than r²SCAN's do, so it probably exaggerates differences between layers. The slab's free faces can set its gap. The melt's height is fixed by an assumed volume for each oxide, which the added thickness mostly repeats.", "note": "This is one small glass. Its step scatters from glass to glass by 0.6 to 1.2 V, depending on the layer, so only the mean of many is a prediction. A state's shares are as the DFT code divides it among the atoms, and another division would give other shares.", "zero_of_the_shifts": "The blank only adds HfO₂ to HfO₂, which should shift nothing, yet its vacuum step lies 0.41 ± 0.05 V from that of the stack with no layer, for an unknown cause. So the zero of these shifts is unsure by about that much, and those from the blank were mostly more negative than the measured ones. This layer's mean shift is negative from the blank and positive from the stack with no layer, so the calculation doesn't show which way it moves a threshold.", "threshold_shift_of_all_cells_V": {"mean": -0.199, "standard_error": 0.065, "cells": 128, "mean_from_the_stack_with_no_layer": 0.211}, "r2SCAN": {"vacuum_step_hafnia_less_silica_eV": -1.488, "slab_gap_eV": 3.458, "highest_filled_state_shares": {"O": 0.95, "Si": 0.0, "Hf": 0.02, "Nb": 0.02, "Sc": 0.01}, "lowest_empty_state_shares": {"O": 0.32, "Si": 0.0, "Hf": 0.02, "Nb": 0.64, "Sc": 0.02}, "threshold_shift_V": -0.168, "largest_force_left_eV_per_angstrom": 0.057, "dopants": {"Nb": {"effective_coordination_number": 4.76, "oxygen_bond_angstrom": 1.926, "share_of_its_oxygens_on_Si": 0.19, "share_of_its_oxygens_on_Hf": 0.37}, "Sc": {"effective_coordination_number": 4.95, "oxygen_bond_angstrom": 2.071, "share_of_its_oxygens_on_Si": 0.33, "share_of_its_oxygens_on_Hf": 0.29}}, "Si_O_Si_bridges": 44, "oxygens_on_one_Si": 9, "O_O_bonds": 0}, "structure_from_the_learned_potentials": {"cell_angstrom": [10.5, 10.5, 31.0], "elements": "O O O O O O O O Si O Si O O O Si O Si O O Si O Si O O Si Si Si O O O Si O O O Si O Si O O O Si O O O O O O O O Si Si Si Si O Si O O O O Si O O Si O Si O Si O O O Si Si Hf O O Hf Hf O O O O Hf O O O O O Hf O Hf O O O O Hf O O Hf O Hf O Hf O O O O O O Hf O O O O Hf Hf Hf O Hf O O Hf O O O Hf O Hf O O O Hf Hf O O Hf O Hf O O O Hf O Hf O O Nb O Nb Nb O O O O O O O O Nb Sc Nb O Sc Sc O O O Nb O O Sc O O Sc O O O O Sc O O", "tags": "001010101101101100101000000111100101010101101000101000101111001110101011212122221212212111121121211212122211222212112122112122122122112111121211111111111111111111111111111111111111", "positions_angstrom": [[5.346, 7.885, 5.793], [6.791, 5.822, 6.194], [9.321, 0.954, 10.273], [0.037, 2.566, 7.009], [7.586, 7.185, 12.1], [3.437, 4.273, 8.428], [8.971, 5.12, 12.475], [1.665, 0.792, 6.041], [4.068, 9.293, 11.738], [7.836, 9.648, 10.84], [1.586, 2.216, 6.803], [7.376, 5.025, 10.348], [0.228, 9.295, 11.249], [2.336, 8.826, 7.539], [7.815, 0.487, 9.862], [2.137, 3.346, 10.557], [7.77, 0.373, 6.642], [4.191, 5.452, 6.17], [6.397, 4.927, 12.822], [1.474, 7.513, 8.016], [6.621, 1.353, 10.497], [8.383, 5.905, 6.463], [7.542, 0.557, 8.237], [5.347, 9.317, 7.99], [9.937, 8.491, 6.253], [5.214, 8.133, 9.104], [2.143, 9.734, 6.178], [0.641, 3.984, 12.368], [3.845, 9.869, 13.447], [4.107, 8.508, 10.196], [10.21, 0.34, 11.52], [5.153, 6.782, 8.189], [8.458, 3.424, 8.329], [10.166, 5.734, 16.816], [2.932, 2.97, 9.243], [4.168, 0.334, 11.179], [5.375, 6.476, 6.592], [5.614, 8.812, 12.155], [8.534, 5.994, 8.088], [2.547, 8.395, 12.061], [9.028, 3.075, 6.831], [5.174, 2.619, 12.167], [9.935, 4.91, 10.062], [8.937, 9.77, 6.343], [0.561, 6.642, 11.817], [9.098, 7.178, 5.717], [3.725, 9.862, 5.737], [1.899, 6.135, 7.236], [6.822, 9.213, 19.738], [8.52, 4.809, 9.199], [6.914, 8.41, 11.291], [2.922, 4.879, 6.997], [5.168, 9.394, 6.361], [10.449, 7.977, 7.708], [6.056, 3.327, 13.285], [0.84, 8.941, 5.474], [6.583, 7.792, 9.855], [2.588, 2.448, 13.194], [0.978, 1.312, 11.574], [1.612, 2.748, 11.979], [6.382, 10.398, 5.928], [2.355, 1.893, 8.19], [1.211, 7.98, 11.134], [4.377, 2.377, 9.678], [7.569, 5.58, 11.875], [8.192, 1.866, 6.134], [5.082, 1.627, 10.886], [2.261, 3.598, 6.205], [1.572, 7.482, 9.635], [8.988, 4.465, 5.979], [10.352, 5.176, 11.632], [0.983, 6.654, 16.595], [3.944, 2.382, 25.101], [6.806, 2.556, 19.713], [2.655, 4.135, 25.471], [5.518, 7.55, 20.21], [1.278, 4.133, 24.001], [0.156, 9.384, 23.704], [7.936, 5.877, 23.51], [7.93, 9.378, 23.51], [4.058, 7.497, 21.635], [3.94, 9.382, 25.101], [9.293, 4.166, 21.591], [5.409, 5.882, 23.703], [5.094, 7.632, 25.522], [6.737, 3.955, 21.907], [2.682, 9.382, 23.518], [5.427, 4.028, 20.372], [8.754, 2.262, 15.97], [8.067, 2.523, 17.828], [6.672, 5.775, 20.173], [7.9, 7.63, 25.462], [6.739, 0.675, 21.65], [3.953, 4.133, 21.75], [1.277, 7.634, 24.003], [9.388, 7.726, 21.521], [2.649, 0.632, 25.472], [2.875, 9.274, 21.473], [1.492, 7.604, 21.796], [3.946, 5.882, 25.099], [9.266, 0.668, 21.446], [6.529, 4.133, 23.996], [4.761, 0.784, 15.327], [10.341, 7.634, 25.526], [5.096, 4.132, 25.523], [2.652, 7.635, 25.474], [1.66, 2.777, 19.65], [1.418, 4.158, 21.829], [9.189, 9.382, 25.093], [2.686, 5.886, 23.517], [0.158, 2.384, 23.705], [5.405, 9.384, 23.706], [4.379, 2.039, 20.41], [9.191, 2.383, 25.094], [5.782, 0.627, 19.799], [0.183, 4.242, 20.107], [5.092, 0.633, 25.525], [2.695, 2.467, 21.408], [7.899, 0.634, 25.458], [10.339, 0.633, 25.522], [0.326, 7.663, 19.951], [4.075, 0.38, 18.325], [7.902, 4.135, 25.471], [6.834, 7.693, 21.851], [6.522, 0.634, 23.993], [7.932, 2.391, 23.51], [8.282, 9.453, 21.307], [0.161, 5.885, 23.71], [10.343, 4.131, 25.524], [1.984, 0.617, 21.832], [1.275, 0.633, 24.001], [9.19, 5.881, 25.096], [2.989, 2.411, 16.211], [9.563, 5.962, 19.709], [6.525, 7.634, 23.992], [3.331, 9.018, 16.196], [2.857, 5.865, 21.405], [7.521, 0.557, 18.32], [1.6, 5.868, 19.767], [2.684, 2.38, 23.519], [8.223, 5.982, 21.396], [5.406, 2.384, 23.705], [8.23, 2.367, 21.314], [5.123, 3.827, 14.533], [6.359, 9.275, 16.592], [3.022, 9.328, 17.999], [1.561, 0.16, 17.533], [4.686, 3.332, 16.446], [7.888, 9.147, 17.908], [4.028, 3.681, 18.251], [7.148, 7.325, 18.176], [2.261, 5.706, 16.64], [9.478, 0.577, 12.992], [0.958, 7.595, 15.256], [1.45, 10.142, 14.68], [9.143, 8.118, 16.938], [7.826, 4.534, 17.736], [8.289, 6.186, 17.072], [2.895, 1.046, 14.488], [8.428, 0.997, 14.529], [7.324, 2.468, 13.713], [5.669, 5.971, 14.768], [2.567, 8.469, 14.312], [4.994, 5.299, 16.546], [7.487, 6.23, 15.429], [1.919, 9.077, 19.726], [5.44, 9.607, 14.997], [9.389, 2.811, 19.391], [6.998, 10.262, 14.161], [0.355, 9.457, 16.243], [4.3, 5.73, 19.89], [4.178, 7.842, 18.524], [3.657, 5.837, 17.971], [6.145, 2.462, 16.992], [4.584, 9.706, 20.633], [4.764, 7.694, 14.564], [9.094, 10.302, 15.836], [2.59, 1.858, 18.113], [9.344, 9.073, 19.376], [1.119, 7.852, 17.758]]}, "structure_after_r2SCAN": {"cell_angstrom": [10.5, 10.5, 31.0], "elements": "O O O O O O O O Si O Si O O O Si O Si O O Si O Si O O Si Si Si O O O Si O O O Si O Si O O O Si O O O O O O O O Si Si Si Si O Si O O O O Si O O Si O Si O Si O O O Si Si Hf O O Hf Hf O O O O Hf O O O O O Hf O Hf O O O O Hf O O Hf O Hf O Hf O O O O O O Hf O O O O Hf Hf Hf O Hf O O Hf O O O Hf O Hf O O O Hf Hf O O Hf O Hf O O O Hf O Hf O O Nb O Nb Nb O O O O O O O O Nb Sc Nb O Sc Sc O O O Nb O O Sc O O Sc O O O O Sc O O", "tags": "001010101101101100101000000111100101010101101000101000101111001110101011212122221212212111121121211212122211222212112122112122122122112111121211111111111111111111111111111111111111", "positions_angstrom": [[5.346, 7.885, 5.793], [6.791, 5.822, 6.194], [9.358, 0.892, 10.173], [0.037, 2.566, 7.009], [7.569, 7.166, 12.102], [3.437, 4.273, 8.428], [8.937, 5.087, 12.478], [1.665, 0.792, 6.041], [4.024, 9.236, 11.68], [7.81, 9.667, 10.869], [1.586, 2.216, 6.803], [7.371, 5.034, 10.336], [0.2, 9.211, 11.169], [2.336, 8.826, 7.539], [7.821, 0.479, 9.85], [2.186, 3.368, 10.579], [7.77, 0.373, 6.642], [4.191, 5.452, 6.17], [6.336, 4.874, 12.755], [1.474, 7.513, 8.016], [6.649, 1.378, 10.474], [8.383, 5.905, 6.463], [7.542, 0.557, 8.237], [5.347, 9.317, 7.99], [9.937, 8.491, 6.253], [5.214, 8.133, 9.104], [2.143, 9.734, 6.178], [0.556, 3.846, 12.329], [3.75, 9.763, 13.325], [4.088, 8.443, 10.181], [10.267, 0.286, 11.4], [5.153, 6.782, 8.189], [8.458, 3.424, 8.329], [10.01, 5.505, 16.541], [2.932, 2.97, 9.243], [4.212, 0.263, 11.1], [5.375, 6.476, 6.592], [5.588, 8.774, 12.176], [8.534, 5.994, 8.088], [2.511, 8.299, 11.975], [9.028, 3.075, 6.831], [5.108, 2.556, 12.12], [9.927, 4.871, 10.059], [8.937, 9.77, 6.343], [0.55, 6.556, 11.812], [9.098, 7.178, 5.717], [3.725, 9.862, 5.737], [1.899, 6.135, 7.236], [6.694, 8.954, 19.539], [8.52, 4.809, 9.199], [6.914, 8.406, 11.306], [2.922, 4.879, 6.997], [5.168, 9.394, 6.361], [10.449, 7.977, 7.708], [6.031, 3.267, 13.201], [0.84, 8.941, 5.474], [6.581, 7.817, 9.861], [2.52, 2.337, 13.174], [1.066, 1.227, 11.386], [1.6, 2.667, 11.928], [6.382, 10.398, 5.928], [2.355, 1.893, 8.19], [1.172, 7.89, 11.098], [4.377, 2.339, 9.626], [7.539, 5.558, 11.876], [8.192, 1.866, 6.134], [5.087, 1.585, 10.824], [2.261, 3.598, 6.205], [1.563, 7.4, 9.616], [8.988, 4.465, 5.979], [10.318, 5.096, 11.637], [0.849, 6.4, 16.352], [3.84, 2.087, 24.898], [6.694, 2.282, 19.521], [2.551, 3.84, 25.268], [5.414, 7.263, 20.021], [1.174, 3.839, 23.798], [0.052, 9.09, 23.502], [7.832, 5.583, 23.308], [7.826, 9.084, 23.307], [3.95, 7.229, 21.454], [3.837, 9.087, 24.899], [9.186, 3.879, 21.384], [5.305, 5.588, 23.5], [4.991, 7.338, 25.319], [6.619, 3.655, 21.71], [2.578, 9.088, 23.316], [5.31, 3.753, 20.173], [8.729, 2.122, 15.842], [7.948, 2.292, 17.652], [6.599, 5.491, 19.983], [7.796, 7.336, 25.26], [6.616, 0.388, 21.451], [3.84, 3.842, 21.547], [1.174, 7.34, 23.8], [9.28, 7.45, 21.321], [2.546, 0.338, 25.27], [2.753, 8.981, 21.272], [1.381, 7.294, 21.581], [3.842, 5.587, 24.896], [9.142, 0.393, 21.242], [6.426, 3.839, 23.793], [4.723, 0.494, 15.202], [10.237, 7.34, 25.323], [4.993, 3.838, 25.321], [2.548, 7.34, 25.272], [1.557, 2.501, 19.461], [1.307, 3.886, 21.628], [9.085, 9.087, 24.891], [2.582, 5.591, 23.315], [0.055, 2.09, 23.502], [5.301, 9.09, 23.503], [4.242, 1.744, 20.198], [9.087, 2.089, 24.892], [5.665, 0.353, 19.582], [0.084, 3.948, 19.905], [4.988, 0.339, 25.323], [2.584, 2.179, 21.213], [7.795, 0.34, 25.256], [10.235, 0.339, 25.32], [0.196, 7.407, 19.722], [4.028, 0.122, 18.089], [7.798, 3.841, 25.269], [6.732, 7.418, 21.648], [6.418, 0.34, 23.791], [7.829, 2.097, 23.308], [8.164, 9.175, 21.095], [0.058, 5.591, 23.507], [10.24, 3.837, 25.322], [1.875, 0.328, 21.638], [1.172, 0.339, 23.798], [9.087, 5.587, 24.894], [2.942, 2.208, 16.078], [9.495, 5.679, 19.508], [6.421, 7.339, 23.79], [3.134, 8.714, 16.082], [2.759, 5.587, 21.212], [7.358, 0.296, 18.088], [1.574, 5.557, 19.501], [2.58, 2.086, 23.316], [8.139, 5.705, 21.199], [5.302, 2.09, 23.502], [8.106, 2.086, 21.124], [5.065, 3.696, 14.451], [6.342, 8.983, 16.263], [2.935, 9.074, 17.851], [1.489, -0.076, 17.396], [4.578, 3.212, 16.347], [7.731, 8.879, 17.687], [3.919, 3.453, 18.161], [7.022, 7.074, 17.991], [2.114, 5.434, 16.392], [9.558, 0.582, 12.851], [0.843, 7.386, 15.046], [1.399, 9.952, 14.542], [9.006, 7.918, 16.709], [7.687, 4.302, 17.55], [8.162, 5.941, 16.862], [2.826, 0.864, 14.405], [8.443, 0.923, 14.355], [7.326, 2.435, 13.588], [5.46, 5.825, 14.702], [2.49, 8.259, 14.175], [4.807, 5.163, 16.489], [7.324, 6.022, 15.248], [1.779, 8.8, 19.536], [5.458, 9.438, 14.652], [9.285, 2.537, 19.187], [7.02, 10.218, 13.923], [0.284, 9.236, 16.066], [4.23, 5.476, 19.738], [4.032, 7.548, 18.368], [3.345, 5.601, 17.907], [6.029, 2.291, 16.815], [4.428, 9.43, 20.384], [4.606, 7.543, 14.353], [9.11, 10.174, 15.585], [2.541, 1.593, 17.954], [9.223, 8.798, 19.187], [0.978, 7.542, 17.572]]}, "run_times": ["melt and quench of 2 cells with the learned potential PET-MAD, 64 runs (180 atoms): 2,268 to 5,567 s each on 4 vCPUs (AMD EPYC, Intel Xeon).", "r²SCAN relaxation, 128 runs (180 atoms): 93 to 1,139 s each on 16 vCPUs (AMD EPYC, Intel Xeon).", "HSE06 single point, 4 runs (180 atoms): 490 to 1,133 s each on 16 vCPUs (AMD EPYC, Intel Xeon)."]}